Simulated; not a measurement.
{"formula": "Na2Cu2MnTe4", "space_group": "C2/m", "property": "Bader charges", "method": {"name": "r²SCAN, with Bader's analysis of the density", "program": "our DFT code", "known_error": "In our tests on over 100 crystals, our DFT code's and VASP's mean charges of an element differed by 0.01 e in the median, and by about 0.3 e at most, in perchlorates, where our DFT code's match a calculation with all the electrons."}, "notes": ["Sites are numbered by element in the order of the structure's list, and are given only where an element's atoms differ by 0.05 e or more.", "A Bader charge is not an oxidation state: in a salt it's usually smaller, and in an alloy it also counts how the atoms share the space.", "Our own script averages the atoms' charges, and gives any maximum of the density on a bond between two like atoms of a non-metal or metalloid to those atoms.", "Electrons between the atoms, as in an electride, count as an atom's unless the density has a maximum there.", "The values leave out spin–orbit coupling.", "The remaining notes are on the crystal's structure and ground state.", "r²SCAN can give a metal moments that are too large, or that the real one lacks, and can choose the wrong order."], "values": {"mean_charges_e": {"Na": 0.86, "Cu": 0.19, "Mn": 0.98, "Te": -0.77}, "charges_of_unlike_sites_e": {"Te1": -0.68, "Te2": -0.85}, "mean_basin_volumes_Å3": {"Na": 10.4, "Cu": 14.9, "Mn": 13.3, "Te": 40.1}}, "structure": {"cell": {"a": 15.693, "b": 4.036, "c": 7.701, "beta": 113.24}, "sites": [["Na", "4i", 0.1305, 0, 0.5653], ["Cu", "4i", 0.3062, 0, 0.014], ["Mn", "2a", 0, 0, 0], ["Te", "4i", 0.2022, 0, 0.206], ["Te", "4i", 0.4838, 0, 0.2371]], "relaxed_in": "r²SCAN", "starting_structure": "a calculated one from the Alexandria database"}, "ground_state": {"method": "r²SCAN", "program": "our DFT code", "energy_above_hull_meV_per_atom": 33, "magnetic_order": "ferromagnetic"}, "run_times": {"this_property": ["Our DFT code, r²SCAN single point with Bader charges (9 atoms, 480 k-points, spin-polarised): 29 s on 16 vCPUs (AMD EPYC)."]}}